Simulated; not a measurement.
{"formula": "Mg2Au5Ga", "space_group": "Pbam", "property": "orbital make-up of the electronic states", "method": {"name": "r²SCAN, with Löwdin's projections of the states", "program": "our DFT code", "known_error": "In our tests on 61 crystals, our DFT code and VASP agreed within 0.05 eV on a centre and 1 point on a share nine times in ten, but another choice of orbitals often changes a share by 10 to 60% of itself, and typically moves a centre by 0.1 eV, or by 0.3 for an early metal's d and 0.7 for a metal's p."}, "notes": ["Our DFT code projects the states on free atoms' orbitals, made orthogonal by Löwdin's method, and our own script averages over energy, so counts and shares are approximate.", "A shell's centre is the mean energy of the middle 80% of its filled states, over all its element's atoms, and its marks are the means around their 10% and 90% points. Its count includes its share of the bonds, so a formally empty shell has one too.", "Energies are from the Fermi level, and states are counted down to −12 eV, or −17 for Ga 4s and Ga 4p. A shell may have gaps between its marks, so its centre is a mean and needn't be a level. Weight in a distant band can pull a mark far out, and the centre too.", "Densities of states are of both spins, and are converged to about 5%, except beside narrow peaks and in dips. Those at the Fermi level are averaged over about 0.1 eV, so beside a steep edge they take in its tail.", "These states are calculated without spin–orbit coupling, which would split Au 5d."], "caution": "Some of these results are doubtful; see the notes after them.", "values": {"filled_shells": {"Au 5d": {"electrons_per_atom": 9.7, "centre_eV": -5.05, "lower_mark_eV": -6.6, "upper_mark_eV": -3.4}, "Ga 4s": {"electrons_per_atom": 1.4, "centre_eV": -7.04, "lower_mark_eV": -9.8, "upper_mark_eV": -1.1}, "Ga 4p": {"electrons_per_atom": 2.8, "centre_eV": -4.32, "lower_mark_eV": -7.6, "upper_mark_eV": -0.7}}, "states_at_the_fermi_level_per_eV_per_atom": 0.25, "mean_states_per_eV_per_atom_in_ranges_from_the_fermi_level": {"−1.5 to 0 eV": 0.29, "−0.3 to 0 eV": 0.27, "0 to 0.3 eV": 0.24, "0 to 1.5 eV": 0.27}, "shares_at_the_fermi_level_percent": {"Ga 4p": 17, "Au 5d": 17, "Ga 4s": 6, "the rest": 61}, "states_at_the_fermi_level_per_eV_per_atom_of_its_element": {"Au 5d": 0.068, "Ga 4s": 0.12, "Ga 4p": 0.34}}, "structure": {"cell": {"a": 5.655, "b": 11.201, "c": 4.326}, "sites": [["Mg", "4g", 0.1818, 0.1411, 0], ["Au", "2b", 0, 0, 0.5], ["Au", "4g", 0.1887, 0.396, 0], ["Au", "4h", 0.0616, 0.7418, 0.5], ["Ga", "2d", 0, 0.5, 0.5]], "relaxed_in": "r²SCAN", "starting_structure": "a calculated one from the Alexandria database"}, "ground_state": {"method": "r²SCAN", "program": "our DFT code", "energy_above_hull_meV_per_atom": 34, "magnetic_order": "none"}, "notes_on_the_results": {"notes": ["Within 1.5 eV of the Fermi level the density of states, per eV and atom and averaged over about 0.1 eV, is highest (0.34) at the lower end of that range. Within 1.5 eV of the Fermi level it is lowest (0.24) at +0.20 eV.", "The rest of the states lies in shells that aren't named, such as most elements' outer s, or in no orbital, as between the atoms. At the Fermi level it is so large that the named shells are a poor description. Most metals' empty p shells aren't projected on, so their neighbours' counts and shares take in part of that weight."]}, "run_times": {"this_property": ["Our DFT code, r²SCAN single point with density of states (16 atoms, 224 k-points, 1,080-point k-mesh for the density of states): 83 s on 16 vCPUs (Intel Xeon)."]}}